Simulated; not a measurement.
{"formula": "HfCuAg", "space_group": "P4/nmm", "property": "plasma frequency and Fermi velocity", "method": {"name": "r²SCAN", "program": "The DFT code and BoltzTraP2 26.3.1", "known_error": "In our tests on 28 metals, its plasma frequencies missed the measured ones by 13% in the median and were mostly too high, most of all in the magnets Fe and FeSn, at 1.7 and 2.6 times the measured."}, "notes": ["BoltzTraP2 interpolated the bands from 480 irreducible k-points. The sums over the Fermi surface are at 300 K, without spin–orbit coupling. The plasma frequency is Drude's, unscreened. All electrons are taken to have one mean free path λ, which isn't calculated. Correlations that make electrons heavier are left out.", "These are the figures of the magnetic order that is given, and can change much with that order."], "caution": "The crystal's structure or ground state is in some doubt; see the notes after the results.", "structure": {"origin_choice": 2, "cell": {"a": 3.387, "c": 8.731}, "sites": [["Hf", "2c", 0.25, 0.25, 0.2318], ["Cu", "2c", 0.25, 0.25, 0.9286], ["Ag", "2c", 0.25, 0.25, 0.5836]], "relaxed_in": "r²SCAN", "starting_structure": "a calculated one from the Open Quantum Materials Database"}, "values": {"plasma_frequency_eV": 3.63, "rms_fermi_velocity_1e5_m_per_s": 5.14, "resistivity_times_mean_free_path_1e-16_ohm_m2": 19.9, "lowest_plasma_frequency_eV": 2.96, "highest_plasma_frequency_eV": 3.92, "resistivity_times_mean_free_path_along_best_axis_1e-16_ohm_m2": 17.2, "resistivity_times_mean_free_path_along_worst_axis_1e-16_ohm_m2": 29.2, "spin_polarisation_of_current_percent": -2}, "ground_state": {"method": "r²SCAN", "program": "dft", "energy_above_hull_meV_per_atom": 101, "magnetic_order": "ferromagnetic", "kind_of_order_is_decided_in_this_method": false}, "notes_on_the_results": {"notes": ["The plasma frequency is 3.92 eV in the ab plane and 2.96 along c, with a root mean square of 3.63.", "The resistivity times λ is 17.2 × 10⁻¹⁶ Ω m² in the ab plane and 29.2 along c, with a harmonic mean of 19.9.", "The mean plasma frequency is 2.54 eV for the majority spin and 2.59 eV for the minority spin, which add in squares. In these sums the two spins have 0.17 and 0.15 states per eV and atom, with root-mean-square velocities of 4.93 and 5.36 × 10⁵ m/s. With one relaxation time, the current's spin polarisation is 2%, in favour of the minority spin.", "The remaining notes are on the crystal's structure and ground state.", "The magnetic order is undecided, since the lowest states are too close to rank with confidence. DFT often gives a metal weak moments that the real one lacks, so this one's may not be real."]}, "run_times": {"this_property": ["r²SCAN single point with band energies, 5 runs (6 atoms, 968 k-points, spin-polarised): from 8 s (bands at 84 k-points) to 17 s (bands at 480 k-points) on 16 vCPUs, summing to 63 s.", "BoltzTraP2, band interpolation and Boltzmann transport, 3 runs (6 atoms, 8 bands): from 8 s (84 irreducible k-points) to 10 s (480 irreducible k-points) on 4 vCPUs (AMD EPYC), summing to 26 s.", "Together these used 19 vCPU-minutes."]}}